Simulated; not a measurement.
{"material": "amorphous Al₇₆B₂₄ oxide", "family": "silicate glasses and oxynitrides", "design": {"base": "Al", "second": "B", "second_percent": 24, "third": null, "third_percent": 0, "fourth": null, "fourth_percent": 0, "nitrogen": 0}, "nominal_atomic_percent": {"Al": 30.4, "B": 9.6, "O": 60.0}, "method": "One cell of this glass, which learned potentials quenched from the melt and DFT then relaxed. One cell's values scatter about the glass's. Springs kept the hot anions from pairing. So fast a quench leaves more disorder than a real glass has, and the composition may really crystallise or unmix. VASP then calculated the cells in r²SCAN+rVV10 at one k-point, without spin. A cell counts as relaxed if no force is over 0.15 eV/Å. A learned potential proposes how the ions follow a strain or a field, and directions in which it slides are pinned. That can leave one cell's modulus a fifth too high. The moduli are Voigt's averages, an upper bound. Neighbours are counted within 1.32 times the cation's usual distance to its three nearest anions, and their means are over the cations. The mean bond length averages each kind of bond's median. The formation energy is from the elements' crystals and molecules, whose runs had their own cutoff and k-meshes, with no correction. The electrons' responses are plain r²SCAN's. The spectrum is of independent electrons on a finer mesh, with the empty bands raised by HSE06's shift. Tauc's line is fitted where α is 30,000 to 200,000 per cm, and no gap is given where it ends well below the cells' lowest transitions. The index is at 633 nm, from ε∞ in a finite field, with that spectrum's dispersion.", "check_against_measurements": {"summary": "Against measurements on dense films and bulk glasses of oxides and oxynitrides, this method's mean error, and its root-mean-square error in a change, were: density 1% low and 5% (45 cases); Young's modulus 18% low and 21% (29 cases); index 1% high and 3% (34 cases); dielectric constant κ 3% low and 37% (76 cases); Tauc gap 13% low and 23% (31 cases, and 1 with no value). Over amorphous materials of all sorts, they were 1% high and 2% for 50 bond lengths, and 1% high and 13% for 53 coordination numbers. No formation energy or thermal conductivity was compared.", "properties": {"density": {"bar": "met", "least_change_taken_as_resolved": "12%"}, "Young's modulus": {"bar": "missed, with an error in a change of 21% (23% among films), against a bar of 11% and 64% for predicting no change", "least_change_taken_as_resolved": "26%"}, "refractive index": {"bar": "missed, with an error in a change of 4.1% among films, against a bar of 3.5% and 19% for predicting no change", "least_change_taken_as_resolved": "7%"}, "dielectric constant κ": {"bar": "missed, with an error in a change of 37% (45% among films), against a bar of 15% and 90% for predicting no change", "least_change_taken_as_resolved": "45%"}, "Tauc gap": {"bar": "missed, with an error in a change of 23%, against a bar of 9% and 39% for predicting no change", "least_change_taken_as_resolved": "26%"}, "mean bond length": {"bar": "missed, with an error in a change of 2.7% among films, against a bar of 2% and 22% for predicting no change", "least_change_taken_as_resolved": "4%"}, "mean coordination number": {"bar": "missed, with an error in a change of 13% (15% among films), against a bar of 10% and 69% for predicting no change", "least_change_taken_as_resolved": "17%"}}}, "atoms_in_the_cell": {"Al": 30, "B": 10, "O": 60}, "density_g_per_cm3": 2.959, "youngs_modulus_gpa": 146.25, "mean_coordination": 4.175, "mean_bond_length_angstrom": 1.731, "formation_energy_ev_per_atom": -3.048, "bulk_modulus_gpa": 113.473, "shear_modulus_gpa": 56.898, "failures": [], "structure_from_the_learned_potential": {"cubic_cell_side_angstrom": 10.169, "positions_angstrom": {"Al": [[6.241, 6.03, 1.524], [5.364, 8.203, 5.27], [3.673, 7.06, 7.113], [7.557, 8.013, 2.877], [8.125, 5.341, 6.266], [0.969, 1.454, 5.765], [4.601, 3.366, 2.555], [5.9, 5.767, 4.413], [0.938, 5.875, 8.111], [4.975, 9.44, 9.795], [7.428, 3.114, 5.11], [9.635, 3.139, 7.808], [1.677, 6.802, 3.695], [2.008, 3.624, 3.605], [5.261, 4.391, 7.488], [4.412, 2.678, 5.563], [3.052, 0.775, 1.704], [3.015, 9.847, 7.583], [8.44, 9.936, 5.478], [6.96, 3.636, 9.865], [2.847, 5.612, 1.102], [0.205, 9.323, 3.798], [4.247, 8.157, 2.253], [4.278, 2.155, 9.617], [7.954, 9.283, 9.823], [9.332, 1.802, 10.114], [2.07, 4.47, 6.171], [1.322, 8.484, 9.125], [7.816, 6.216, 8.886], [2.99, 9.652, 4.679]], "B": [[10.017, 0.207, 7.939], [0.152, 5.471, 0.14], [1.765, 2.335, 9.851], [9.955, 8.782, 1.288], [6.221, 0.585, 5.73], [9.23, 7.899, 7.495], [9.348, 6.063, 2.302], [4.797, 6.61, 9.399], [7.187, 2.861, 2.641], [9.568, 2.467, 2.601]], "O": [[8.825, 6.886, 6.6], [3.949, 8.71, 6.391], [6.52, 0.002, 9.957], [7.998, 6.33, 2.293], [0.377, 7.554, 7.976], [7.399, 4.957, 4.735], [10.049, 1.467, 7.225], [1.212, 10.016, 8.296], [0.488, 2.73, 9.473], [9.22, 0.261, 9.209], [5.419, 7.793, 9.276], [1.509, 5.666, 9.968], [8.674, 3.645, 6.367], [8.619, 8.918, 4.006], [4.843, 6.451, 5.723], [5.489, 3.289, 8.971], [6.142, 2.698, 3.482], [6.973, 3.185, 1.36], [10.011, 0.536, 4.817], [6.564, 7.392, 4.243], [9.277, 9.335, 7.023], [4.477, 5.89, 8.276], [0.504, 9.488, 2.14], [0.406, 8.067, 0.326], [8.524, 8.748, 1.299], [4.338, 8.751, 3.901], [5.914, 3.469, 6.063], [2.926, 4.164, 2.021], [0.596, 2.948, 2.833], [1.975, 5.256, 4.456], [8.314, 2.884, 9.086], [0.715, 4.323, 7.385], [2.24, 6.119, 6.932], [9.504, 5.552, 9.2], [2.643, 0.577, 3.36], [4.115, 0.519, 8.77], [3.891, 9.427, 1.08], [2.399, 0.478, 6.091], [4.959, 1.003, 5.676], [4.375, 2.015, 1.27], [2.834, 6.976, 2.297], [9.892, 5.181, 1.376], [5.389, 5.121, 2.806], [10.169, 6.741, 3.117], [2.803, 2.995, 9.316], [6.967, 5.311, 7.639], [3.643, 3.778, 6.736], [8.203, 7.917, 8.691], [2.951, 8.212, 8.562], [5.967, 7.767, 1.853], [3.694, 3.066, 4.036], [8.402, 2.874, 3.366], [6.584, 9.422, 5.871], [1.855, 1.276, 0.532], [1.607, 8.407, 4.477], [4.456, 6.07, 0.464], [7.408, 1.301, 5.532], [6.96, 5.419, 0.025], [9.189, 1.629, 1.608], [1.49, 2.999, 5.288]]}}, "structure_relaxed_by_dft": {"cubic_cell_side_angstrom": 10.176, "positions_angstrom": {"Al": [[6.248, 6.04, 1.519], [5.37, 8.207, 5.273], [3.675, 7.06, 7.105], [7.564, 8.022, 2.876], [8.13, 5.335, 6.267], [0.975, 1.454, 5.776], [4.597, 3.379, 2.552], [5.901, 5.778, 4.404], [0.942, 5.874, 8.113], [4.988, 9.46, 9.822], [7.429, 3.114, 5.104], [9.641, 3.141, 7.809], [1.684, 6.803, 3.699], [2.019, 3.627, 3.61], [5.266, 4.387, 7.494], [4.416, 2.682, 5.566], [3.049, 0.778, 1.717], [3.014, 9.843, 7.599], [8.451, 9.938, 5.48], [6.966, 3.653, 9.864], [2.854, 5.622, 1.099], [0.219, 9.336, 3.807], [4.256, 8.168, 2.263], [4.278, 2.157, 9.625], [7.959, 9.289, 9.841], [9.321, 1.804, 10.12], [2.071, 4.472, 6.174], [1.325, 8.477, 9.14], [7.828, 6.221, 8.876], [3.002, 9.66, 4.695]], "B": [[10.027, 0.206, 7.952], [0.144, 5.455, 0.133], [1.76, 2.339, 9.861], [9.962, 8.785, 1.295], [6.226, 0.584, 5.709], [9.231, 7.907, 7.502], [9.35, 6.05, 2.302], [4.8, 6.625, 9.397], [7.188, 2.875, 2.635], [9.579, 2.48, 2.61]], "O": [[8.808, 6.885, 6.619], [3.951, 8.716, 6.391], [6.531, 0.015, 9.998], [7.999, 6.33, 2.301], [0.373, 7.556, 7.985], [7.389, 4.956, 4.744], [10.067, 1.471, 7.237], [1.212, 10.011, 8.31], [0.478, 2.736, 9.488], [9.224, 0.258, 9.224], [5.412, 7.819, 9.283], [1.507, 5.671, 9.979], [8.682, 3.639, 6.363], [8.636, 8.918, 4.009], [4.841, 6.456, 5.712], [5.488, 3.297, 8.985], [6.145, 2.704, 3.479], [6.974, 3.205, 1.352], [10.025, 0.535, 4.828], [6.567, 7.402, 4.237], [9.279, 9.343, 7.03], [4.5, 5.904, 8.265], [0.504, 9.496, 2.147], [0.405, 8.066, 0.334], [8.524, 8.748, 1.307], [4.349, 8.766, 3.907], [5.926, 3.445, 6.084], [2.927, 4.176, 2.025], [0.601, 2.96, 2.849], [1.977, 5.259, 4.463], [8.312, 2.886, 9.085], [0.72, 4.319, 7.387], [2.239, 6.123, 6.929], [9.508, 5.546, 9.19], [2.639, 0.571, 3.373], [4.121, 0.517, 8.784], [3.893, 9.44, 1.091], [2.4, 0.472, 6.109], [4.961, 1.002, 5.646], [4.369, 2.024, 1.275], [2.846, 6.986, 2.302], [9.866, 5.161, 1.36], [5.397, 5.126, 2.798], [0.019, 6.722, 3.103], [2.801, 2.996, 9.316], [6.971, 5.3, 7.643], [3.648, 3.783, 6.738], [8.204, 7.927, 8.712], [2.946, 8.202, 8.558], [5.971, 7.778, 1.847], [3.706, 3.076, 4.038], [8.406, 2.896, 3.367], [6.592, 9.424, 5.872], [1.864, 1.277, 0.538], [1.613, 8.41, 4.483], [4.461, 6.072, 0.455], [7.419, 1.296, 5.508], [6.965, 5.439, 0.015], [9.192, 1.641, 1.614], [1.504, 2.994, 5.295]]}}, "run_times": ["melt and quench on the learned potential PET-MAD-S 1.6 (with VASP's single points, to correct its pressure), 4 runs (100 atoms): 2,738 to 7,703 s each on 4 vCPUs (AMD EPYC, Intel Xeon).", "r²SCAN+rVV10 relaxation in VASP, 6 runs (100 atoms): 159 to 470 s each on 16 vCPUs (AMD EPYC, Intel Xeon).", "r²SCAN response to a field in VASP, 4 runs (100 atoms): 382 to 1,039 s each on 16 vCPUs (AMD EPYC, Intel Xeon).", "r²SCAN+rVV10 force constants in VASP, 4 runs (100 atoms): 340 to 530 s each on 16 vCPUs (AMD EPYC, Intel Xeon).", "r²SCAN+rVV10 elastic constants in VASP, 6 runs (100 atoms): 475 to 776 s each on 16 vCPUs (AMD EPYC, Intel Xeon).", "HSE06 levels in VASP, 4 runs (100 atoms): 84 to 142 s each on 16 vCPUs (AMD EPYC, Intel Xeon).", "r²SCAN optical spectrum in VASP, 4 runs (100 atoms): 263 to 545 s each on 16 vCPUs (AMD EPYC, Intel Xeon).", "melt and quench on the learned potential PET-MAD-S 1.6, 2 runs (100 atoms): 7,565 to 7,659 s each on 4 vCPUs (AMD EPYC)."]}